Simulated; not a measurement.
{"formula": "Nb6NiC4", "space_group": "Cmcm", "property": "plasma frequency and Fermi velocity", "method": {"name": "r²SCAN", "program": "The DFT code and BoltzTraP2 26.3.1", "known_error": "In our tests on 28 metals, its plasma frequencies missed the measured ones by 13% in the median and were mostly too high, most of all in the magnets Fe and FeSn, at 1.7 and 2.6 times the measured."}, "notes": ["BoltzTraP2 interpolated the bands from 926 irreducible k-points. The sums over the Fermi surface are at 300 K, without spin–orbit coupling. The plasma frequency is Drude's, unscreened. All electrons are taken to have one mean free path λ, which isn't calculated. Correlations that make electrons heavier are left out."], "values": {"plasma_frequency_eV": 2.4, "rms_fermi_velocity_1e5_m_per_s": 2.36, "resistivity_times_mean_free_path_1e-16_ohm_m2": 22.5, "lowest_plasma_frequency_eV": 1.87, "highest_plasma_frequency_eV": 2.94, "resistivity_times_mean_free_path_along_best_axis_1e-16_ohm_m2": 15.9, "resistivity_times_mean_free_path_along_worst_axis_1e-16_ohm_m2": 34.7}, "structure": {"cell": {"a": 3.193, "b": 10.614, "c": 16.441}, "sites": [["Nb", "4a", 0, 0, 0], ["Nb", "4c", 0, 0.1566, 0.25], ["Nb", "8f", 0, 0.2781, 0.5791], ["Nb", "8f", 0, 0.4588, 0.1542], ["Ni", "4c", 0, 0.8342, 0.25], ["C", "8f", 0, 0.0893, 0.1247], ["C", "8f", 0, 0.3621, 0.0407]], "relaxed_in": "r²SCAN", "starting_structure": "a calculated one from the Alexandria database"}, "ground_state": {"method": "r²SCAN", "program": "dft", "energy_above_hull_meV_per_atom": 16, "magnetic_order": "none"}, "notes_on_the_results": {"notes": ["The plasma frequency is 2.94 eV along a, 2.27 along b and 1.87 along c, with a root mean square of 2.40. On their own k-mesh, these sums have 0.50 states per eV and atom at the Fermi level.", "The resistivity times λ is 15.9 × 10⁻¹⁶ Ω m² along a, 24.1 along b and 34.7 along c, with a harmonic mean of 22.5."]}, "run_times": {"this_property": ["r²SCAN single point with band energies, 8 runs (22 atoms, 160 k-points): from 9 s (bands at 72 k-points) to 59 s (bands at 320 k-points) on 16 vCPUs, summing to 4.8 min.", "BoltzTraP2, band interpolation and Boltzmann transport, 4 runs (22 atoms, 12 bands): from 4 s (72 irreducible k-points) to 6 s (926 irreducible k-points) on 4 vCPUs (AMD EPYC), summing to 19 s.", "Together these used 78 vCPU-minutes."]}}